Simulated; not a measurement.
{"fragment": "Al(CH3)2", "formula": "AlC2H6", "covered_by": "dmbd*, 3 in the cell, or 1.9 a nm²", "abbreviations": {"dmbd": "2,3-dimethylbutadiene, C6H10"}, "face": "RuAl(100)", "about": "Part of a network of reactions for the thermal atomic layer deposition of RuAl on itself. The slab was cut from the crystal at rev-vdW-DF2's lattice (a = 2.993 Å), and is 8.8 Å thick, with its lowest 57% of atoms held and Al outermost. In rev-vdW-DF2 it had the lowest surface energy of 8 endings of 5 low-index faces that aren't polar, each in its smallest cell, at chemical potentials midway between those of the film's equilibria with its two neighbouring solids. In rev-vdW-DF2's tests of this slab with Cl, CO and an adatom, a finer k-mesh than the energies' moved an energy of adsorption by up to 0.02 eV (0.9%), a wider cell (where the site was the same) by 0.02 eV (0.9%), and more held layers by 0.02 eV (1.2%), where the percentages are of those energies' mean size.", "method": "Plane-wave PAW DFT in our DFT code. rev-vdW-DF2 made the structures and vibrations, from starts that learned potentials proposed, and r²SCAN+rVV10, optB88-vdW and RPBE are single points on those structures. optB88-vdW is close kin to rev-vdW-DF2, so their agreement shows little. RPBE has no dispersion, so it binds large fragments too weakly, to the slab and to each other. A star marks what is adsorbed. Energies are electronic, with no zero-point energy unless they say so. PET-MAD ran with D3 dispersion. The slab is Al72Ru54, with its lowest 72 atoms held, in a cell of 1.61 nm² by 25 Å, with a dipole correction. Its k-mesh is 2×2 shifted for structures and 3×3 for energies, which are extrapolated from a Gaussian smearing of 0.2 eV. Each energy had a search for lower electronic states. rev-vdW-DF2's also tested for a magnet, and the other methods have spin only where it found one. In a bond or a structure the slab's atoms are marked (s) and the layer's (l), and z is from the slab's highest atom under the layer alone. Atoms count as bonded within 1.22 times the sum of their covalent radii plus 0.1 Å, and hollows of different stacking aren't told apart. Wavenumbers are with the slab held still, so by the reduced mass the stretch of a bond to one of its atoms is too low, by up to about half where that atom is much the lighter. The layer is held still too, so the stretch of a heavy atom's bond to one of its light atoms can be several times too low. The layer's copies are spectators, and whatever the equation names is added to them. Every structure has that same count, which stay whole on the slab but are arranged anew, and its energy is taken against the layer alone, as its own search arranged it, which needn't be the lowest way. What is added can squeeze the spectators into the rest of a small cell, which can cost more than on a wide face at this coverage. Only a metal atom that is added, bare or in a complex, may bond to spectators, and not if one of its ligands is their like. Any other bond to one counts as another species, and so as another step. Whether such a layer would form, or last at a process's temperature, isn't tested here.", "the_layer_alone_in_rev-vdW-DF2": {"copies_by_their_bonds": {"C to 1 Al (×3)": 2, "C to 1 Al (×2)": 1}}, "known_errors": ["Against 9 binding energies of H, O and small molecules on Ru, Rh and Ir, derived from measurements, the mean absolute error was 0.33 eV (29% of the mean size) in rev-vdW-DF2, 0.49 (43%) in r²SCAN+rVV10, 0.33 (29%) in optB88-vdW and 0.29 (25%) in RPBE. In rev-vdW-DF2, all of them were too strong. RPBE's error is mostly that of NH₃ and two alkanes, which it binds too weakly or not at all. In rev-vdW-DF2, 7 differences between them of over 0.2 eV (0.61 on average) were 25% off, and 100% had the right sign. So rev-vdW-DF2 missed our pass mark (0.2 eV and 25%, with differences under 50% off and 85% right in sign). Trends between faces are barely tested. No measured case had a halogen, a precursor or a large ligand, or was on Mo or a compound.", "In all 26 whole reactions that were checked against tabulated enthalpies (of metal halides, carbonyls and RuO₄), all four methods put the way from the gaseous precursor to the film too far uphill, by a mean 1.6 to 1.9 eV a molecule (47% to 57% of the mean size). Their spread doesn't show this error, and how it's shared among the steps is unknown.", "That check is of clean faces. Among spectators only two values were checked, water's binding among O on Ru and CO's barrier to burning among O on Rh (with 0.44 of a layer, against the measured 0.5), and the mean absolute error was 0.18 eV (20% of the mean size) in rev-vdW-DF2, 0.33 (37%) in r²SCAN+rVV10, 0.18 (21%) in optB88-vdW and 0.27 (30%) in RPBE. These are too few for a pass.", "A lower arrangement may exist. A fragment that is no step's reactant has seldom had such a start.", "Of 161 random states and tops on covered faces, a search twice as long from another seed found one lower by over 0.1 eV for 29 (18%), by 1.12 eV at most, and only a higher one for 25. It found one for 1 of the 2 that had none.", "In 14 random cases with no spin in the narrower cells, VASP's r²SCAN+rVV10 gave the saddles' heights over their two ends within 0.008 eV of this program's on average (1.0% of their mean size), and 0.04 eV at worst."], "search": "The learned potential PET-MAD relaxed 68 starts, and then 32 changes to the lowest. Another learned potential relaxed the lowest again. DFT relaxed 3 of the proposed structures.", "reaction": "Al(solid) + 2 CH4(g) → Al(CH3)2* + H2(g)", "its_energy_eV": {"covered": {"rev-vdW-DF2": 0.66, "r²SCAN+rVV10": 0.53, "optB88-vdW": 0.51, "RPBE": 1.74, "range": "1.23 eV, 143% of their mean size (0.15 eV without RPBE)", "signs": "agree"}, "clean": {"rev-vdW-DF2": 0.85, "r²SCAN+rVV10": 0.88, "optB88-vdW": 0.69, "RPBE": 1.46}}, "rise_from_the_clean_face_eV": {"rev-vdW-DF2": -0.19, "r²SCAN+rVV10": -0.35, "optB88-vdW": -0.18, "RPBE": 0.29, "range": "0.64 eV, 253% of their mean size (0.17 eV without RPBE)", "signs": "differ, but only by RPBE's"}, "in_rev-vdW-DF2": {"bonded": "Al to 4 Al and 1 Ru; C to 1 Al; Al to a spectator's C", "bonded_on_the_clean_face": "Al to 4 Al and 1 Ru; C to 1 Al", "bonds_to_the_slab_Å": {"Al1–Ru(s)": [2.56], "Al1–Al(s)": [2.59, 2.62, 2.98, 3.02], "C6–Al(s)": [2.3]}, "own_bonds_Å": {"Al1–C2": 1.99, "C2–H3": 1.1, "C2–H4": 1.1, "C2–H5": 1.1, "Al1–C6": 2.11, "C6–H7": 1.1, "C6–H8": 1.1, "C6–H9": 1.1}, "bader_charge_e": 0.47, "bader_charges_e": {"Al1": 2.03, "C2": -0.7, "H3": -0.01, "H4": -0.01, "H5": -0.01, "C6": -0.86, "H7": 0.01, "H8": 0.01, "H9": 0.01}, "work_function_eV": {"the_layer_alone": 3.53, "with_it": 3.44}, "wavenumbers_cm-1": "81 122 154 173 207 224 239 297 310 452 534 597 626 646 679 1181 1201 1385 1387 1396 1407 2912 2915 2963 2974 3002 3022", "to_the_nearest_spectators_Å": ["Al1–C(l) 2.52", "H5–H(l) 2.16", "H9–H(l) 2.29"], "structure_Å": "Al1 0.00 0.00 1.42; C2 -0.83 -1.02 2.91; H3 -0.20 -1.06 3.82; H4 -1.76 -0.49 3.19; H5 -1.12 -2.05 2.67; C6 -0.41 1.93 2.15; H7 -0.22 3.00 1.95; H8 0.15 1.75 3.09; H9 -1.48 1.86 2.39; Ru(s) -0.16 -0.22 -1.13; Al(s) -2.43 -0.25 -0.29; Al(s) -0.19 2.06 -0.13; Al(s) 2.14 -0.24 -0.08; Al(s) -0.19 -2.49 -0.27; C(l) 2.44 -0.02 2.04; H(l) -0.22 -3.96 2.19; H(l) -2.79 3.73 2.57"}, "notes": ["Some of the clean face's values are from a cell of another width."], "doubts": ["Some of these results are doubtful; see the notes after them."], "notes_on_the_results": {"doubts": ["Al(CH3)2* had the program's warning on its electronic state: density in vacuum.", "The layer alone had the program's warning on its electronic state: density in vacuum."]}, "run_times": ["a search for a fragment's layers with the learned potential PET-MAD (270 atoms): 7,916 s on 16 vCPUs (AMD EPYC).", "anneals by molecular dynamics, and relaxations with a learned potential, and not DFT (174 atoms): 69 s on one shared H100.", "relaxations with a learned potential, and not DFT, 2 runs (174 to 183 atoms): 2 s each on one shared H100.", "rev-vdW-DF2 relaxation of a slab in our DFT code, 7 runs (174 to 183 atoms): 204 to 479 s each on 16 vCPUs (AMD EPYC, Intel Xeon).", "rev-vdW-DF2 single point on a slab in our DFT code, with a search for lower electronic states, 4 runs (174 to 183 atoms): 41 to 492 s each on 16 vCPUs (AMD EPYC, Intel Xeon).", "a search for a fragment's poses with the learned potential PET-MAD (135 atoms): 609 s on 16 vCPUs (Intel Xeon).", "a search for a fragment's poses among spectators with the learned potential PET-MAD (183 atoms): 684 s on 16 vCPUs (AMD EPYC).", "r²SCAN+rVV10 single point on a slab in our DFT code, with a search for lower electronic states, 2 runs (174 to 183 atoms): 233 to 338 s each on 16 vCPUs (AMD EPYC, Intel Xeon).", "optB88-vdW single point on a slab in our DFT code, with a search for lower electronic states, 2 runs (174 to 183 atoms): 81 to 93 s each on 16 vCPUs (AMD EPYC).", "RPBE single point on a slab in our DFT code, with a search for lower electronic states, 2 runs (174 to 183 atoms): 69 to 88 s each on 16 vCPUs (AMD EPYC, Intel Xeon).", "rev-vdW-DF2 force constants of an adsorbate by finite differences in our DFT code, 2 runs (183 atoms): 651 to 730 s each on 16 vCPUs (AMD EPYC)."]}